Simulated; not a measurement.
{"defect": "a vacancy of Mo", "place": "4.4 Å inside the electrode from interface 1", "stack": "amorphous Al₂O₃ between Mo(110) electrodes with 6.2 more O per nm²", "series": ["A vacancy of Mo, in a stack of amorphous Al₂O₃ between Mo(110) electrodes with 6.2 more O per nm², by its depth"], "model": "The clean cell has 259 atoms and an area of 112 Å², with sides of 10.3 and 10.9 Å. It repeats the electrode and the oxide with no vacuum, so it's a shorted capacitor with two interfaces, whose outer planes of metal are 19.3 Å apart. The electrode is 5 atomic planes of bcc Mo(110). It has r²SCAN's lattice. The oxide has 7 O atoms beyond its formula for each interface. So thin a glass lies partly in layers along the electrodes. The learned potential PET-MAD melted the oxide and cooled it over 19 ps to its bulk's density, with springs that kept the electrode whole and the layers from mixing. r²SCAN took one of 3 such stacks, in which less space charge was frozen than in the lowest, tried 14 local disturbances on it (none of the last round lowered it by over 0.06 eV), and relaxed its atoms and period. It is one model, and a real interface has many structures. A barrier comes from a straight line through the oxide's inner potentials, extended towards the metal, though in a glass they can bend. ", "method": "Plane-wave PAW DFT, with waves that fade out about a cutoff of 510 eV and end at 561, a shifted 2×2×1 k-mesh and 0.2 eV of Gaussian smearing, extrapolated to none. The meta-GGA r²SCAN relaxed all the atoms. The screened hybrid HSE06, the meta-GGA LAK and the GGA PBEsol are single points on its structures. Each functional's last run had a search for lower electronic states, and a free spin unless a note says otherwise. A hybrid gives the oxide the widest gap of these, and is the least suited to the metal. The learned potential PET-MAD relaxed 12 starts at this site. r²SCAN relaxed 1 of the resulting forms. Before r²SCAN's lowest form was chosen, another learned potential relaxed 64 distortions of the best so far, which gave no new form to try. The lattice is the clean stack's. Every formation energy includes r²SCAN's step to a 4×4×1 mesh, which is +0.02 eV. The oxide's band edges are its bulk's in the same functional, lined up by the potential at its inner atoms. A glass's lie in the tails of its bands. The cell is neutral, so any charge on the defect comes from the electrodes, whose Fermi level sets it. Every value is for this cell's 8.9 × 10¹³ defects per cm², with no correction to a lone defect. Inside the oxide that density favours smaller charges, lowers a positive defect's levels and raises a negative one's. No value has vibrations or temperature.", "known_errors": "Against 10 measured barriers for electrons, in stacks with stoichiometric interfaces, HSE06 was 1.34 eV off on average (42% of their size), mostly too low. That failed our check, as it did no better between like cases than predicting no change. Against 8 measured barriers for electrons, in stacks with oxidised interfaces, HSE06 was 0.80 eV off on average (25% of their size), mostly too low. That failed our check, as it did no better between like cases than predicting no change. A defect's shift of the barrier had the measured sign in 9 of 9 cases in HSE06, as a median over sites, though 7 of those medians were under 0.1 eV. No formation energy or size of a shift was checked. Where this model's barriers differ from a real gate's, a defect inside the oxide can take another charge there, and its energy differs by about its charge times that. In r²SCAN, doubling the cell's area (at one k-point) lowered the formation energies of charged defects inside the oxide by 0.07 to 0.21 eV in HfO₂ (four cases, averaging 3.5% of their mean size) and by 0.4 to 0.5 eV in SiO₂ (three, 23%). It moved two in amorphous Al₂O₃ by −0.1 and +0.7 eV, the second of which had rebuilt the small cell's glass, and two at an interface by up to 0.06 eV. A harder search, from other random starts, agreed within 0.02 eV in 22 of 23 sampled cases, and lowered one O vacancy in a glass by 1.4 eV (23%). Both used only PET-MAD. Further starts from another learned potential lowered 5 of 50 cases by over 0.1 eV, by a median of 0.4 eV (19%) and up to 4.8, and the method says whether this case had those. No search annealed, so a lower form can still be missed, above all in a glass.", "conventions": "A formation energy exchanges atoms with bcc Mo. A solid element has its r²SCAN structure and no spin, and a hybrid's energy for a metal is a doubtful zero. Edges and peaks count from the Fermi level, and the near atoms' places from the defect, with z rising through the oxide from interface 1 to 2. The barrier runs from the Fermi level to the oxide's conduction edge. The bands' shift fades towards a far electrode because the two are shorted. The barrier's shift follows that of the bands back to the nearer interface, and a positive one raises the electrode's effective work function.", "the_site_in_the_clean_stack_in_r²SCAN": [{"atom": "Mo34", "bonds_angstrom": ["Mo 2.71", "Mo 2.72", "Mo 2.73", "Mo 2.73", "Mo 2.74", "Mo 2.74", "Mo 2.74", "Mo 2.74", "Mo 3.13", "Mo 3.14", "Mo 3.14", "Mo 3.15", "Mo 3.15", "Mo 3.16"], "bader_charge": 0.02}], "formation_energy_eV": {"HSE06": 3.57, "LAK": 3.01, "r²SCAN": 3.06, "PBEsol": 3.02}, "electron_barrier_of_the_clean_interface_eV": {"HSE06": 1.79, "LAK": 1.5, "r²SCAN": 1.46, "PBEsol": 1.01}, "shift_of_that_barrier_eV": {"HSE06": 0.01, "LAK": 0.01, "r²SCAN": 0.01, "PBEsol": 0.01}, "agreement_of_the_functionals": {"formation_energy": "the same sign in all, with a spread of 0.56 eV, or 18% of its mean size", "shift_of_the_barrier": "within 0.02 eV of zero in all, with a spread of 0.00 eV"}, "relaxed_structure": {"r²SCAN": {"bonds_angstrom": {"Mo45": {"Mo31": 2.68, "Mo44": 2.69, "Mo28": 2.69, "Mo63": 2.72, "Mo41": 2.74, "Mo46": 2.76, "Mo60": 2.78, "Mo18": 3.13, "Mo35": 3.14, "Mo50": 3.14, "Mo61": 3.15, "Mo40": 3.18, "Mo29": 3.19}, "Mo53": {"Mo38": 2.64, "Mo70": 2.65, "Mo63": 2.69, "Mo52": 2.71, "Mo57": 2.75, "Mo54": 2.76, "Mo66": 2.85, "Mo37": 3.11, "Mo35": 3.12, "Mo50": 3.14, "Mo58": 3.15, "Mo67": 3.2, "Mo69": 3.27}, "Mo50": {"Mo76": 2.61, "Mo49": 2.68, "Mo52": 2.69, "Mo60": 2.69, "Mo63": 2.72, "Mo44": 2.73, "Mo66": 2.89, "Mo77": 3.08, "Mo65": 3.11, "Mo53": 3.14, "Mo45": 3.14, "Mo33": 3.15, "Mo59": 3.19}, "Mo35": {"Mo31": 2.61, "Mo38": 2.7, "Mo22": 2.7, "Mo46": 2.71, "Mo48": 2.73, "Mo63": 2.73, "Mo54": 2.78, "Mo21": 3.11, "Mo53": 3.12, "Mo45": 3.14, "Mo64": 3.15, "Mo39": 3.18, "Mo32": 3.2}, "Mo33": {"Mo20": 2.66, "Mo39": 2.69, "Mo52": 2.71, "Mo49": 2.72, "Mo44": 2.72, "Mo17": 2.73, "Mo36": 2.75, "Mo18": 3.1, "Mo37": 3.14, "Mo19": 3.14, "Mo50": 3.15, "Mo51": 3.16, "Mo48": 3.17}, "Mo21": {"Mo2": 2.58, "Mo6": 2.65, "Mo38": 2.65, "Mo20": 2.71, "Mo25": 2.72, "Mo31": 2.73, "Mo22": 2.76, "Mo35": 3.11, "Mo37": 3.12, "Mo18": 3.15, "Mo3": 3.18, "Mo26": 3.19, "Mo5": 3.26}}, "distances_across_the_vacancy_angstrom": {"Mo35–Mo31": {"now": 2.61, "clean": 2.64}, "Mo37–Mo52": {"now": 2.62, "clean": 2.67}, "Mo37–Mo20": {"now": 2.67, "clean": 2.68}, "Mo53–Mo38": {"now": 2.64, "clean": 2.69}, "Mo33–Mo20": {"now": 2.66, "clean": 2.7}, "Mo45–Mo44": {"now": 2.69, "clean": 2.71}}, "largest_move_of_a_host_atom_angstrom": {"within 5 Å": 0.05, "beyond": 0.07}, "near_atoms_angstrom": {"Mo53": [-1.22, -1.04, 2.15], "Mo45": [-0.22, 2.68, 0.02], "Mo21": [-1.21, -1.04, -2.18], "Mo50": [1.21, 0.95, 2.22], "Mo18": [1.2, 0.99, -2.21], "Mo35": [-2.64, 0.68, -0.03], "Mo37": [0.25, -2.73, 0.0], "Mo33": [2.65, -0.7, -0.04], "Mo52": [1.4, -1.73, 2.13], "Mo31": [-1.47, 1.68, -2.14], "Mo63": [-1.42, 1.64, 2.22], "Mo20": [1.42, -1.71, -2.17], "Mo38": [-2.38, -2.0, -0.01], "Mo44": [2.39, 2.01, 0.0], "Mo2": [-0.06, 0.06, -4.22], "Mo28": [0.98, 3.64, -2.19], "Mo49": [3.83, 0.37, 2.16], "Mo60": [1.02, 3.63, 2.32], "Mo46": [-2.88, 3.38, 0.01], "Mo57": [-0.95, -3.78, 2.17], "Mo17": [3.82, 0.34, -2.28], "Mo22": [-3.86, -0.3, -2.23], "Mo25": [-0.95, -3.75, -2.27], "Mo36": [2.89, -3.44, 0.01], "Mo54": [-3.88, -0.33, 2.24], "Mo66": [-0.09, -0.08, 4.58], "Mo65": [2.51, -0.96, 4.31], "Mo67": [-2.68, 0.8, 4.33], "Mo77": [-0.13, 2.53, 4.5], "Mo61": [-1.64, 4.37, 2.25], "Mo51": [4.05, -2.4, 2.22], "Mo29": [-1.66, 4.4, -2.24], "Mo5": [0.47, -2.68, -4.45], "Mo64": [-4.1, 2.4, 2.17], "Mo40": [2.2, 4.74, 0.01], "Mo3": [-2.66, 0.63, -4.45], "Mo19": [4.06, -2.4, -2.27], "Mo59": [3.6, 3.06, 2.27], "Mo58": [-3.62, -3.07, 2.24], "Mo69": [0.3, -2.9, 4.38], "Mo26": [-3.64, -3.09, -2.2], "Mo32": [-4.09, 2.39, -2.32], "Mo76": [2.37, 1.62, 4.46], "Mo70": [-2.27, -2.04, 4.37], "Mo6": [-2.52, -1.89, -4.32], "Mo41": [-0.46, 5.4, 0.01], "Mo39": [5.25, -1.36, 0.01], "Mo48": [-5.28, 1.37, -0.03]}}}, "electrons": {"HSE06": {"oxide_edges_nearest_the_defect_in_the_clean_stack_eV": {"valence": -3.65, "conduction": 1.79}, "bader_charges": {"Mo45": 0.06, "Mo53": 0.08, "Mo50": 0.14, "Mo35": 0.08, "Mo33": 0.07, "Mo21": 0.11}, "their_changes_from_the_clean_stack": {"Mo45": 0.06, "Mo53": 0.07, "Mo50": 0.06, "Mo35": 0.05, "Mo33": 0.05, "Mo21": 0.04}, "spin_on_the_near_atoms_muB": 0.0, "shift_of_the_oxide's_bands_eV_by_distance_from_that_interface": {"4 Å": 0.01, "7 Å": 0.01, "10 Å": 0.03, "13 Å": 0.03, "16 Å": 0.03}}, "LAK": {"oxide_edges_nearest_the_defect_in_the_clean_stack_eV": {"valence": -2.98, "conduction": 1.5}, "bader_charges": {"Mo45": 0.06, "Mo53": 0.1, "Mo50": 0.16, "Mo35": 0.09, "Mo33": 0.08, "Mo21": 0.13}, "their_changes_from_the_clean_stack": {"Mo45": 0.07, "Mo53": 0.08, "Mo50": 0.06, "Mo35": 0.06, "Mo33": 0.05, "Mo21": 0.05}, "spin_on_the_near_atoms_muB": 0.0, "shift_of_the_oxide's_bands_eV_by_distance_from_that_interface": {"4 Å": 0.01, "7 Å": 0.02, "10 Å": 0.03, "13 Å": 0.03, "16 Å": 0.03}}, "r²SCAN": {"oxide_edges_nearest_the_defect_in_the_clean_stack_eV": {"valence": -2.92, "conduction": 1.46}, "bader_charges": {"Mo45": 0.04, "Mo53": 0.07, "Mo50": 0.12, "Mo35": 0.07, "Mo33": 0.06, "Mo21": 0.1}, "their_changes_from_the_clean_stack": {"Mo45": 0.05, "Mo53": 0.06, "Mo50": 0.05, "Mo35": 0.04, "Mo33": 0.04, "Mo21": 0.04}, "spin_on_the_near_atoms_muB": 0.0, "shift_of_the_oxide's_bands_eV_by_distance_from_that_interface": {"4 Å": 0.01, "7 Å": 0.02, "10 Å": 0.03, "13 Å": 0.03, "16 Å": 0.03}}, "PBEsol": {"oxide_edges_nearest_the_defect_in_the_clean_stack_eV": {"valence": -2.6, "conduction": 1.01}, "bader_charges": {"Mo45": 0.03, "Mo53": 0.06, "Mo50": 0.1, "Mo35": 0.05, "Mo33": 0.05, "Mo21": 0.07}, "their_changes_from_the_clean_stack": {"Mo45": 0.04, "Mo53": 0.05, "Mo50": 0.04, "Mo35": 0.03, "Mo33": 0.03, "Mo21": 0.03}, "spin_on_the_near_atoms_muB": 0.0, "shift_of_the_oxide's_bands_eV_by_distance_from_that_interface": {"4 Å": 0.01, "7 Å": 0.01, "10 Å": 0.03, "13 Å": 0.02, "16 Å": 0.03}}}, "run_times": ["search of the defect's forms with the learned potential PET-MAD (258 atoms): 124 s on 16 vCPUs (Intel Xeon).", "relaxation with r²SCAN, 2 runs (258 to 259 atoms): 69 to 341 s each on 16 vCPUs (AMD EPYC, Intel Xeon).", "single point with r²SCAN, 4 runs (258 to 259 atoms): 315 to 718 s each on 16 vCPUs (AMD EPYC, Intel Xeon).", "relaxations with a learned potential, and not DFT (258 atoms): 7 s on one shared H100.", "single point with HSE06, 2 runs (258 to 259 atoms): 128 to 155 s each on one H200.", "single point with LAK, 2 runs (258 to 259 atoms): 894 to 904 s each on 16 vCPUs (AMD EPYC).", "single point with PBEsol, 2 runs (258 to 259 atoms): 379 to 750 s each on 16 vCPUs (AMD EPYC, Intel Xeon)."]}